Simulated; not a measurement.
{"formula": "CaBi6V4O20", "space_group": "P-1", "property": "point defect", "of": {"defect": "N on O's site", "site": ["O", "2i", 0.0611, 0.8052, 0.4214]}, "method": {"name": "r²SCAN supercell at one k-point, searched from several starting structures in PBEsol, relaxed in VASP, given its energies by single points in our DFT code, corrected for its size, and set against HSE06's band edges", "program": "VASP 6.6.1 for the supercells' structures, with our DFT code for their energies, our DFT code for the band edges and the permittivity, and pydefect 0.10.1 for the correction", "known_error": "Twenty-four acceptors' levels were 0.26 eV from measured ones on average, and mostly too deep; formation energies were 0.5 eV off for Schottky and Frenkel pairs, nearly all in halides, and a like calculation of neutral oxygen vacancies was 0.8 eV off. All those tests but the oxygen vacancies' had VASP's energies for the supercells, and not our DFT code's. The cells weren't relaxed again in our DFT code, which would usually change the energies only slightly. A capture's relaxation and emission peak are more sensitive to that."}, "notes": ["Its structure at a charge of +1 isn't described here, and may differ by bonds that are broken or made. Only the nearest neighbours are listed, so longer bonds may be left out. In such a compound of Bi and V, HSE06's gap may be too wide as well as too narrow, and the levels' depths err with it. The edges' error also passes into the formation energies of charged states, and of those with a shallow or localised carrier.", "The remaining notes are on the crystal's structure and ground state.", "With spin–orbit coupling a gap in r²SCAN is usually too narrow, so it needn't be nearer the real one than the gap without."], "caution": "Some of these results are doubtful; see the notes after them.", "values": {"host_band_gap_eV": 3.98, "stable_charges": null, "transition_levels": [{"charges": "+3/+2", "above_valence_band_eV": null, "below_conduction_band_eV": null}, {"charges": "+2/+1", "above_valence_band_eV": null, "below_conduction_band_eV": null}, {"charges": "+1/-1", "above_valence_band_eV": null, "below_conduction_band_eV": null}], "formation_energy_with_fermi_level_at_valence_band_top_eV": {"+3": null, "+2": -0.13, "+1": null, "0": 3.65, "-1": 4.82}, "formation_energy_with_fermi_level_in_mid_gap_eV": 2.83, "growth_for_these_energies": {"favours_the_defect": "most", "chemical_potentials_from_elements_at_0_K_eV": {"N": -1.03, "O": -2.32}, "in_equilibrium_with": ["elemental Bi", "N₂ gas at 1000 K and 1 bar", "solid BiVO₄ from the Materials Project", "solid CaBiVO₅ from the Materials Project"]}, "unpaired_electrons": {"+3": null, "+2": 1, "+1": 0, "-1": 0}, "capture_of_a_carrier": {"charge_before": 0, "captures": "electron", "zero_phonon_line_eV": 2.81, "relaxation_energy_eV": 1.03, "mean_phonon_energy_meV": 63, "huang_rhys_factor": null, "classical_barrier_to_nonradiative_capture_eV": null, "emission_peak_if_radiative_eV": 1.78, "emission_width_at_300_K_eV": 0.66}}, "structure": {"cell": {"a": 7.069, "b": 7.882, "c": 9.441, "alpha": 106.35, "beta": 94.35, "gamma": 112.91}, "sites": [["Ca", "1a", 0, 0, 0], ["Bi", "2i", 0.1975, 0.7113, 0.6714], ["Bi", "2i", 0.3491, 0.1334, 0.5214], ["Bi", "2i", 0.4205, 0.7896, 0.0699], ["V", "2i", 0.0553, 0.2704, 0.7635], ["V", "2i", 0.3363, 0.3845, 0.2543], ["O", "2i", 0.0611, 0.8052, 0.4214], ["O", "2i", 0.0961, 0.2243, 0.2652], ["O", "2i", 0.1181, 0.8355, 0.1341], ["O", "2i", 0.1653, 0.5232, 0.8351], ["O", "2i", 0.2462, 0.1882, 0.7595], ["O", "2i", 0.3366, 0.9094, 0.8939], ["O", "2i", 0.3449, 0.2925, 0.0697], ["O", "2i", 0.3565, 0.6188, 0.3082], ["O", "2i", 0.4488, 0.9651, 0.6286], ["O", "2i", 0.4675, 0.6226, 0.6332]], "relaxed_in": "r²SCAN", "starting_structure": "a calculated one from the Materials Cloud three-dimensional crystals database, as copied in the data set Massive Atomic Diversity"}, "ground_state": {"method": "r²SCAN", "program": "our DFT code", "energy_above_hull_meV_per_atom": 0, "magnetic_order": "none"}, "notes_on_the_results": {"notes": ["Charges from +3 to −1 were calculated, in a supercell of 93 atoms whose images lie 10.5 Å apart. There, at one mean-value k-point, away from Γ, VASP relaxed 18 defect structures with PBEsol, and then, with r²SCAN, the best at each charge that the defect held. A relaxation stops, often at its first step in the second functional, once it is predicted to gain under 4 meV more in the first or 8 meV in the second, and that gain is counted. One that runs out of steps may have up to 50 meV left. The size correction (after Kumagai and Oba) uses a static permittivity of 23 to 79 by axis. Of three sites it is on the one that is lowest at a charge of −1, by 0.10 and 0.23 eV in PBEsol. Its other charges were started only there, and on another site its levels may differ. Of the ten sites that O has, only three were calculated.", "Aligned by the mean electrostatic potential, HSE06's valence-band top lies 0.47 eV below r²SCAN's, and its conduction-band bottom 0.43 eV above r²SCAN's, whose gap is 3.08 eV with the supercell's settings. These values leave out spin–orbit coupling, which narrows the ground state's gap by 0.16 eV. Unless it is said below, a deep level stays put while those edges move, so its depth changes by that edge's shift.", "The formation energies and levels are from single points in our DFT code with r²SCAN, at the same k-point, on the structures that VASP relaxed: the perfect cell's and the defect's at charges of +3, +2, +1, 0 and −1, and also as the trapped hole distorts it. The elements' energies are our DFT code's too, as the chemical potentials are. The structures, the spins, the orbitals that decide which states count and the relaxation that follows a capture are VASP's. So are r²SCAN's own gap and band edges above, and the energy by which the perfect crystal traps a carrier, which therefore compares only roughly with the energies here.", "At a charge of −1, it has 1 V at 1.72 Å, where O had 1 V at 1.70 Å. At a charge of +2, with one unpaired electron and 78% of the atoms' spin on one N and one O, it has 1 O at 1.34 Å and 1 V at 1.90 Å, where O had 1 V at 1.70 Å, and lies 1.1 Å off the site, and one V atom has moved 0.9 Å away from the defect's site. At a charge of +3, it has 1 O at 1.25 Å, where O had 1 V at 1.70 Å (of which 1 V is now 1.94 Å away), and lies 1.1 Å off the site, and one V atom has moved 1.0 Å away from the defect's site.", "At a charge of 0 the defect can capture an electron from the conduction-band bottom, which frees 2.81 eV. The atoms then move, by 3.9 amu^½ Å in mass-weighted distance, and give 1.03 eV to phonons, so the emission peaks at 1.78 eV. Of that relaxation, 0.30 eV is the correction for the cell's size, mostly for the ions' polarisation beyond it. The motion and its forces are only those within the cell. By the forces that set off that motion, the phonons' mean energy is 63 meV. That makes the band 0.60 eV wide at half its height in the cold, and 0.66 eV at 300 K. The classical barrier to capture and the Huang–Rhys factor are too sensitive to the small forces that were left on the initial structure to be given. Any error in HSE06's gap passes into these energies. This capture is at the level (0/−1), 1.17 eV above the valence-band top and 2.81 eV below the conduction-band bottom. That isn't among the levels above, since the state at a charge of 0 misses being stable by 0.48 eV where it comes nearest. In that state, with one unpaired electron and 64% of the atoms' spin on one N, it has 1 V at 1.82 Å, where O had 1 V at 1.70 Å. Stiff modes rule the phonons' mean energy, so a Huang–Rhys factor made from it would be a lower bound. The electron is taken from its band's edge, though by this method it first traps itself in this crystal, by 0.64 eV, which would lower the zero-phonon line by as much. In our tests in GaN, this method's emission peaks were 0.15 to 0.9 eV too low.", "The closed shell at a charge of +1 came out unstable beside a stable open one, from whose structure it wasn't started. So a lower form or spin of it may have been missed, and its energy and levels aren't settled.", "These numbers aren't settled, and are only for information. With the Fermi level at the valence-band top, the formation energy came out at 2.02 eV at a charge of +1. Counted from the valence-band top, the runs put the level (+2/−1) at 1.65 eV.", "N₂ and O₂ are taken as no richer than at 1000 K and 1 bar, and all else is at 0 K. With the Fermi level near enough to the valence-band top its energy is below zero, so it would form until it had pushed the Fermi level back.", "With two or more holes, this defect may have a lower structure than the search found, since the atoms around it can then bond or move in more ways than were tried. So the values that this is likeliest to change aren't given, and the others are for the structures that were found.", "The remaining notes are on the crystal's structure and ground state.", "The ground state's band edges weren't searched for again with spin–orbit coupling, so its gap with that may be too wide.", "Without spin–orbit coupling, a wide gap in r²SCAN of an oxide of Bi is typically within about 10% of the measured edge of absorption."]}, "run_times": {"this_property": ["Our DFT code, r²SCAN single point (31 atoms, 24 k-points): 11 s on 16 vCPUs (AMD EPYC).", "Our DFT code, HSE06 single point with band energies (31 atoms, 18 k-points, bands at 4 k-points): 3.7 min on 16 vCPUs (AMD EPYC).", "Our DFT code, r²SCAN single point with band energies (31 atoms, 48 k-points, bands at 4 k-points): 14 s on 16 vCPUs (AMD EPYC).", "Our DFT code, r²SCAN DFPT Γ-point phonons, permittivity and Born charges with their ground state (31 atoms, 24 k-points, further k-points of its own for the field's response): 2.0 min on 16 vCPUs (AMD EPYC).", "Our DFT code, r²SCAN DFPT Γ-point phonons with their ground state (31 atoms, 100 k-points): 6.3 min on 16 vCPUs (AMD EPYC).", "pydefect, finite-size charge corrections, 28 runs: 2 to 5 s each on 4 vCPUs, summing to 77 s.", "Our DFT code, r²SCAN single point, 7 runs (93 atoms, 1 k-point): from 95 s (charged cell) to 4.4 min (spin-polarised, charged cell) on 4 vCPUs (Intel Xeon), summing to 17 min.", "Our DFT code, r²SCAN single point with band energies (31 atoms, 48 k-points, bands at 13 k-points): 54 s on 4 vCPUs (Intel Xeon).", "Its runs, timed or not, include those on the perfect crystal, and any on an element, but not those behind its hull of competing phases."]}}